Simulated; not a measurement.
{"formula": "CaNbO4", "space_group": "P-1", "property": "large polarons", "method": {"name": "r²SCAN, by Fröhlich's model and Feynman's solution of it, from the band masses, the Born charges and the vibrations at Γ", "program": "dft", "known_error": "In our tests on six simple semiconductors and halides, the electrons' coupling lay within 20% of the value that follows from measurements in five (listed by Devreese, arXiv:cond-mat/0004497) and was half of it in CuCl (whose measured phonon we took from memory), and holes, edges of d or f bands and compounds of Pb, Bi or Po weren't tested."}, "notes": ["Masses are in electron masses, at the polar phonons' energy from each band edge, and α is the Fröhlich coupling. The model leaves out short-range forces, which can trap a carrier whatever its α.", "Here k is in the reciprocal vectors of the cell that is given.", "The remaining notes are on the crystal's structure and ground state.", "In a wide-gap oxide of Ti, V, Nb, Ta, Mo or W, the gap in r²SCAN is typically 0 to 15% below the measured edge of absorption, by our tests."], "structure": {"cell": {"a": 5.289, "b": 5.408, "c": 6.408, "alpha": 70.84, "beta": 78.31, "gamma": 83.44}, "sites": [["Ca", "2i", 0.2029, 0.4249, 0.235], ["Nb", "2i", 0.2723, 0.0827, 0.8496], ["O", "2i", 0.0158, 0.8058, 0.9269], ["O", "2i", 0.1766, 0.3476, 0.6175], ["O", "2i", 0.4873, 0.0544, 0.3848], ["O", "2i", 0.4966, 0.7532, 0.041]], "relaxed_in": "r²SCAN", "starting_structure": "a calculated one from the Alexandria database"}, "values": {"electron_frohlich_coupling": 4.04, "electron_polaron_binding_meV": 306, "electron_polaron_mass_m_e": 8.3, "hole_frohlich_coupling": null, "hole_polaron_binding_meV": null, "hole_polaron_mass_m_e": null, "mean_longitudinal_polar_phonon_meV": 72}, "ground_state": {"method": "r²SCAN", "program": "dft", "energy_above_hull_meV_per_atom": 67, "magnetic_order": "none"}, "notes_on_the_results": {"notes": ["ε∞ is 3.76 and ε₀ is 10.7, and 1/ε∞ − 1/ε₀, as a mean over directions, is 0.173. The longitudinal polar modes that screen most lie between 42 and 104 meV.", "Electrons, at a point near k = (−0.32, 0.25, 0.45): the conductivity mass is 2.9, and α uses ⟨√m⟩² = 2.7. Summed over the polar modes, α is 4.04, and with a mean phonon of 72 meV the length √(ħ/2mω) is 4.4 Å. The polaron is bound by 306 meV, and its mass is 8.3. By direction and band, the masses run from about 1.7 to 7.1 or more, so one mass stands for them only roughly. So heavy a carrier, with so short a length, may really be a small polaron, which this model doesn't describe. Another valley at the zone-boundary point k = (0, 0, 0.5), 0.15 eV further from the gap, is left out.", "Holes, at Γ: the conductivity mass is 6.2, and α uses ⟨√m⟩² = 8.0. Summed over the polar modes, α is 7.07, and with a mean phonon of 70 meV the length √(ħ/2mω) is 2.6 Å. The polaron is bound by 578 meV, and its mass is 280. With the band's anisotropy, the coupling adds to the polaron's mass, to first order, as α = 11.07 would in a round band. By direction and band, the masses run from about 2.0 to 230 or more, so one mass stands for them only roughly. The polaron's binding and mass are unsure, since so strongly coupled a carrier may well trap itself and hop, which a large polaron's model doesn't describe. Many carriers would lie further from the edge than the band was followed, so the conductivity mass and the polaron's mass are rough. None of these numbers for the holes counts as a value, since in r²SCAN another valley at the zone-boundary point k = (0.5, 0, 0.5), or a flat stretch of the band, lies within 0.05 eV of their edge, and the model leaves that out.", "Each band within 0.12 eV of an edge is calculated out to 0.4 Å⁻¹ from it, and interpolated smoothly between the calculated directions. The conductivity mass is from the carriers' mean squared speed in those bands, by Boltzmann's weights. Their kT is set to two fifths of the phonons' energy, so that a parabolic band's current would be carried at that energy.", "For the coupling and the range of masses, a band is taken as a parabola in each direction, which understates α and the polaron's mass where it flattens further out. Where it doesn't reach the phonons' energy, the parabola is fitted where it comes nearest to that, and is rough. In the coupling, a split-off band counts by its Boltzmann factor at 300 K, or is left out if it's over 0.04 eV away and flat in some direction. A polaron's mass is the conductivity mass times the factor that Feynman's whole solution gives for the ellipsoid that best fits its band."]}, "run_times": {"this_property": ["r²SCAN DFPT Γ-point phonons, permittivity and Born charges with their ground state (12 atoms, 60 k-points, further k-points of its own for the field's response): 22 s on 16 vCPUs (AMD EPYC).", "r²SCAN single point with band energies, 2 runs (12 atoms, 60 k-points): 14 s (bands at 189 k-points) and 17 s (bands at 393 k-points) on 16 vCPUs (AMD EPYC).", "r²SCAN single point with band energies, 7 runs (12 atoms, 60 k-points): from 7 s (bands at 1 k-point) to 14 s (bands at 37 k-points) on 4 vCPUs (AMD EPYC), summing to 68 s.", "Together these used 19 vCPU-minutes."]}}